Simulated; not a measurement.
{"formula": "VP4", "space_group": "C2/c", "property": "orbital make-up of the electronic states", "method": {"name": "r²SCAN, with Löwdin's projections of the states", "program": "our DFT code", "known_error": "In our tests on 61 crystals, our DFT code and VASP agreed within 0.05 eV on a centre and 1 point on a share nine times in ten, but another choice of orbitals often changes a share by 10 to 60% of itself, and typically moves a centre by 0.1 eV, or by 0.3 for an early metal's d and 0.7 for a metal's p."}, "notes": ["Our DFT code projects the states on free atoms' orbitals, made orthogonal by Löwdin's method, and our own script averages over energy, so counts and shares are approximate.", "A shell's centre is the mean energy of the middle 80% of its filled states, over all its element's atoms, and its marks are the means around their 10% and 90% points. Its count includes its share of the bonds, so a formally empty shell has one too.", "Energies are from the Fermi level, and states are counted down to −17 eV. A shell may have gaps between its marks, so its centre is a mean and needn't be a level. Weight in a distant band can pull a mark far out, and the centre too.", "Densities of states are of both spins, and are converged to about 5%, except beside narrow peaks and in dips. Those at the Fermi level are averaged over about 0.1 eV, so beside a steep edge they take in its tail.", "The rest of the states lies in shells that aren't named, such as most elements' outer s, or in no orbital, as between the atoms. Most metals' empty p shells aren't projected on, so their neighbours' counts and shares take in part of that weight.", "The remaining notes are on the crystal's structure and ground state.", "A crystal with this formula and space group has been made, but this one began from another, predicted structure, and needn't have the same arrangement of atoms.", "r²SCAN can give a metal moments that are too large, or that the real one lacks, and can choose the wrong order."], "structure": {"cell": {"a": 5.285, "b": 11.087, "c": 11.179, "beta": 94.63}, "sites": [["V", "4c", 0.25, 0.25, 0], ["V", "4e", 0, 0.6155, 0.25], ["P", "8f", 0.0577, 0.4121, 0.5418], ["P", "8f", 0.0687, 0.0924, 0.5279], ["P", "8f", 0.1911, 0.2692, 0.2187], ["P", "8f", 0.1941, 0.0449, 0.7181]], "relaxed_in": "r²SCAN", "starting_structure": "a guess, made by putting other elements into another crystal's structure, and relaxing or resizing it with learned potentials"}, "values": {"filled_shells": {"V 3d": {"electrons_per_atom": 4.1, "centre_eV": -2.05, "lower_mark_eV": -5.5, "upper_mark_eV": -0.6}, "P 3p": {"electrons_per_atom": 3.5, "centre_eV": -4.97, "lower_mark_eV": -10.6, "upper_mark_eV": -2.1}}, "states_at_the_fermi_level_per_eV_per_atom": 0.24, "mean_states_per_eV_per_atom_in_ranges_from_the_fermi_level": {"−1.5 to 0 eV": 0.36, "−0.3 to 0 eV": 0.24, "0 to 0.3 eV": 0.26, "0 to 1.5 eV": 0.38}, "shares_at_the_fermi_level_percent": {"V 3d": 53, "P 3p": 36, "the rest": 10}, "states_at_the_fermi_level_per_eV_per_atom_of_its_element": {"V 3d": 0.65, "P 3p": 0.11}}, "ground_state": {"method": "r²SCAN", "program": "our DFT code", "energy_above_hull_meV_per_atom": 21, "magnetic_order": "ferrimagnetic"}, "notes_on_the_results": {"notes": ["Within 1.5 eV of the Fermi level the density of states, per eV and atom and averaged over about 0.1 eV, is highest (0.69) at the upper end of that range. Within 1.5 eV of the Fermi level it is lowest (0.16) at −0.45 eV.", "The remaining notes are on the crystal's structure and ground state.", "The crystal lies 21 meV per atom above another structure of this formula, a measured one (COD 1536132) in space group C2/c too but with its atoms arranged differently."]}, "run_times": {"this_property": ["Our DFT code, r²SCAN single point with density of states (20 atoms, 256 k-points, 1,176-point k-mesh for the density of states, spin-polarised): 3.2 min on 16 vCPUs (Intel Xeon)."]}}